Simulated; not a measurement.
{"formula": "LiHoS2", "space_group": "R-3m", "property": "electronic permittivity and Born charges", "method": {"name": "HSE06 perturbation theory, with the ions held, on the structure from r²SCAN", "program": "our DFT code", "known_error": "In our tests of HSE06 on 19 crystals without moments, the electronic permittivity was typically 2% from the measured one, and at worst 35% too low, but no tested crystal had 4f in the core."}, "notes": ["The indices and the reflectance, at normal incidence, hold well below the gap and above the vibrations, and the polarisability is by Clausius and Mossotti's relation. A single permittivity is a mean over directions, and the single index and the reflectance follow from the mean electronic permittivity. The principal indices are listed lowest first, and the birefringence is their spread.", "Tensors have x along a and y in the plane of a and b, and a Born tensor is that of the atom at its site's listed position, with a row for each direction of the field.", "The structure's stability wasn't tested in HSE06.", "The remaining notes are on the crystal's structure and ground state.", "Ho is calculated as trivalent, with its 4f electrons held in the core, so their moment and levels are left out. Its PAW file is pslibrary's, regenerated with an added f projector that was set by agreement with VASP.", "The gap in r²SCAN is usually too narrow, but the 4f levels that are left out, above all Pr's and Tb's, can really lie inside a wide gap, and make the real one narrower still."], "caution": "The crystal's structure or ground state is in some doubt; see the notes after the results.", "structure": {"cell": {"a": 3.883, "c": 18.489}, "sites": [["Li", "3a", 0, 0, 0], ["Ho", "3b", 0, 0, 0.5], ["S", "6c", 0, 0, 0.2495]], "relaxed_in": "r²SCAN", "starting_structure": "a calculated one from the Materials Project"}, "values": {"electronic_permittivity": 5.2, "refractive_index": 2.28, "principal_refractive_indices": [2.157, 2.34, 2.34], "birefringence": 0.183, "reflectance_below_the_gap": 0.152, "electronic_polarisability_Å3_per_formula_unit": 11.2, "electronic_permittivity_tensor": [[5.48, 0, 0], [0, 5.48, 0], [0, 0, 4.65]], "born_charges_e": [{"site": "Li", "mean": 1.38, "tensor": [[1.23, 0, 0], [0, 1.23, 0], [0, 0, 1.66]]}, {"site": "Ho", "mean": 3.54, "tensor": [[4.12, 0, 0], [0, 4.12, 0], [0, 0, 2.38]]}, {"site": "S", "mean": -2.46, "tensor": [[-2.68, 0, 0], [0, -2.68, 0], [0, 0, -2.02]]}]}, "ground_state": {"method": "r²SCAN", "program": "our DFT code", "energy_above_hull_meV_per_atom": 0, "magnetic_order_without_4f_moments": "none"}, "notes_on_the_results": {"notes": ["The remaining notes are on the crystal's structure and ground state.", "Only estimates put some other structures of this formula higher, so one may still be lower. They rest partly on a stored DFT result in VASP's r²SCAN+rVV10, shifted by a fit to the scale of our DFT code's r²SCAN, and partly on a structure that a learned potential relaxed, and DFT didn't."]}, "run_times": {"this_property": ["Our DFT code, HSE06 single point (4 atoms, 32 k-points): 7 s on 16 vCPUs (AMD EPYC).", "Our DFT code, HSE06 DFPT permittivity and Born charges with their ground state (4 atoms, 32 k-points, 256-point k-mesh for the field's response in a reduced basis, 400-point k-mesh for the sum of the electric susceptibility, 3×3×3 k-mesh for the exact exchange in that response): 2.6 min on 16 vCPUs (AMD EPYC).", "Together these used 44 vCPU-minutes."]}}